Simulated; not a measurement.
{"formula": "Y2Cu3ZnAl4", "space_group": "P-4m2", "property": "optical response and colour of a metal", "method": {"name": "r²SCAN", "program": "dft", "known_error": "In our tests on 21 metals, its reflectance near 633 nm missed the measured one by 4 percentage points in the median, but by 19 to 28 in copper, TiN and AuAl₂, and in an earlier test by 38 in VN."}, "notes": ["The spectrum is that of independent particles, without local fields or spin–orbit coupling. The free electrons' damping isn't calculated, but taken as 0.1 eV. The transitions between bands are smeared by 0.1 eV, and their lifetimes, which would smooth peaks and dips, are left out.", "A reflectance is a flat surface's at normal incidence, and the colour is that of its mirror reflection in daylight. They and ε are means over polarisations. The film is free-standing and has that mean ε, and the sunlight is AM1.5G. The sphere is far smaller than the wavelength, and a value for a range is a mean over photon energy. The dip is the lowest clear local minimum from 390 to 750 nm, and its place is only rough.", "r²SCAN puts the filled d bands of Cu too high, so any transitions from them begin too low, in a true metal by some tenths of an eV.", "The lowest plasmon is taken as the first energy at which ε₁ rises through zero with an ε₂ under 2, or under 5 if that zero is sharp. The strongest peak of energy loss can lie far higher. Over 8 eV ε₁ often grazes zero, so the plasmon can be many eV wide, and another zero could have counted. Its energy hasn't been tested against measurement."], "values": {"unscreened_plasma_energy_of_free_electrons_eV": 5.54, "least_unscreened_plasma_energy_over_polarisations_eV": 5.08, "polarisation_of_plasmon_and_onset": "across c", "lowest_plasmon_eV": 13.97, "interband_onset_eV": null, "reflectance_percent": {"450 nm": 47, "550 nm": 39, "633 nm": 49, "650 nm": 56}, "permittivity_at_633_nm": {"ε1": -3.3, "ε2": 6.6}, "dip_in_reflectance": {"wavelength_nm": 580, "reflectance_percent": 35}, "interband_ε2": {"0.5 eV": 52, "0.75 eV": 34, "1 eV": 30, "1.25 eV": 23, "1.5 eV": 14, "2 eV": 6.2, "3 eV": 12, "5 eV": 8.3}, "plasmonic_quality_−ε1/ε2_at_633_nm": 0.49, "colour_CIELAB": {"L*": 70, "a*": 3, "b*": -7, "C*": 7}, "sunlight_absorbed_by_an_opaque_piece_percent": 37, "daylight_through_a_10_nm_film_percent": 40, "width_of_hyperbolic_range_eV": 0.0, "absorption_of_a_small_sphere_in_water_um2_per_um3": {"400 to 700 nm": 21, "700 to 1350 nm": 5.3}, "mean_interband_ε2_from_800_to_2500_nm": 29}, "structure": {"cell": {"a": 4.124, "c": 10.203}, "sites": [["Y", "2g", 0, 0.5, 0.2506], ["Cu", "1a", 0, 0, 0], ["Cu", "2g", 0, 0.5, 0.6313], ["Zn", "1b", 0.5, 0.5, 0], ["Al", "1c", 0.5, 0.5, 0.5], ["Al", "1d", 0, 0, 0.5], ["Al", "2g", 0, 0.5, 0.8634]], "relaxed_in": "r²SCAN", "starting_structure": "a calculated one from the Alexandria database"}, "ground_state": {"method": "r²SCAN", "program": "dft", "energy_above_hull_meV_per_atom": 33, "magnetic_order": "none"}, "notes_on_the_results": {"notes": ["The free electrons' plasma energy is 5.54 eV (5.8 across c and 5.1 along c). The plasmon is given for light polarised across c, where the crystal conducts best. That polarisation's ε₁ first rises through zero at 2.03 eV, but with an ε₂ of 6.6 that is too damped to count as a plasmon. The lowest zero that is sharp, or has little loss, is the plasmon at 13.97 eV.", "Up to 8 eV, the mean ε₂ of the transitions between bands has a local peak of 14 at 3.7 eV. For light polarised across c, the ε₂ of the transitions between bands is already over 1 at 0.3 eV, the lowest energy that is looked at, so no onset is given. A clear window, in which it stays under 1 just above the plasmon, is looked for only where the plasmon lies under 5 eV.", "At 633 nm, depending on the polarisation, it reflects 47% across c and 53% along c, a contrast of 6 points.", "Between 0.5 and 5 eV, a small sphere of it in water absorbs with its most prominent peak at 1.96 eV, where its cross-section for each volume is 31 μm² per μm³ and ε is −2.7 + 6.4i for the polarisation that absorbs most. By 5 eV that cross-section has risen further, to 62. The sphere's plasmon needs ε₁ near −3.5 and a small ε₂.", "From 2.58 eV to 3.05 eV, ε₁ is negative for one polarisation and positive for another, and that is the widest of several such stretches. But to count as hyperbolic it has to be larger in size than ε₂ in both, and no such range is 0.05 eV wide. Within that stretch it comes nearest at 2.88 eV, where ε is −1.2 + 12i across c and 2.5 + 13i along c."]}, "run_times": {"this_property": ["r²SCAN single point with independent-particle optics (10 atoms, 384 k-points, 192-point k-mesh for the optics, 116 bands, k·p interpolation between the k-points): 85 s on 4 vCPUs (AMD EPYC)."]}}